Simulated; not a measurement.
{"formula": "Ta2CoNiIr2Zn2", "space_group": "P-4m2", "property": "Mössbauer parameters", "of": {"nucleus": "193Ir"}, "method": {"name": "r²SCAN", "program": "dft", "known_error": "These runs use the DFT code's usual PAW data, as the ground state did."}, "notes": ["The hyperfine field rests on the calculated magnetic order, leaves out its orbital and dipolar parts, which can be as large, and isn't given as a value. It has hardly been tested at this nucleus, and may be several times off.", "Spin–orbit coupling is left out, which can move the gradients at and beside Ta and Ir. In our tests it moved some heavy elements' by next to nothing, and Bi's in Bi₂Se₃ by over half.", "The gradients are those of the magnetic state, whose order, uneven filling of the orbitals or slight distortion can give a site a gradient or an asymmetry that the structure's symmetry forbids.", "The remaining notes are on the crystal's structure and ground state.", "r²SCAN puts the magnetic metals Cr, Fe and Co too low in energy beside many of their compounds, so one that has been made can seem unstable, most of all where that element is among its competing phases.", "r²SCAN can give a metal moments that are too large, or that the real one lacks, and can choose the wrong order."], "caution": "Some of these results are doubtful; see the notes after them.", "values": {"sites": {"Ir1": {"isomer_shift_mm_per_s": 1.33, "quadrupole_splitting_mm_per_s": 1.08, "Vzz_1e21_V_per_m2": 7.03, "asymmetry": 0, "Vzz_axis": "along c", "contact_hyperfine_field_T": null}, "Ir2": {"isomer_shift_mm_per_s": 1.34, "quadrupole_splitting_mm_per_s": -1.01, "Vzz_1e21_V_per_m2": -6.52, "asymmetry": 0, "Vzz_axis": "along c", "contact_hyperfine_field_T": null}}, "mean_isomer_shift_mm_per_s": 1.34}, "structure": {"cell": {"a": 4.303, "c": 6.089}, "sites": [["Ta", "2g", 0, 0.5, 0.2497], ["Co", "1a", 0, 0, 0], ["Ni", "1c", 0.5, 0.5, 0.5], ["Ir", "1b", 0.5, 0.5, 0], ["Ir", "1d", 0, 0, 0.5], ["Zn", "2g", 0, 0.5, 0.7501]], "relaxed_in": "r²SCAN", "starting_structure": "a calculated one from the Open Quantum Materials Database"}, "ground_state": {"method": "r²SCAN", "program": "dft", "energy_above_hull_meV_per_atom": 19, "magnetic_order": "antiferromagnetic"}, "notes_on_the_results": {"notes": ["The parameters are for atoms at rest. Velocities are for the γ ray of 73 keV. The splitting has the sign of eQVzz, for the ground level's tabulated quadrupole moment Q of +751 mb (Stone, IAEA, INDC(NDS)-0833, 2021). A site's number counts its element's sites in the structure's order.", "At Ir1, a coarser mesh of k-points changes the quadrupole splitting by 0.11 mm/s.", "At Ir1 the calculation gives a contact hyperfine field of zero.", "At Ir2, a coarser mesh of k-points changes the quadrupole splitting by 0.07 mm/s.", "At Ir2 the calculation gives a contact hyperfine field of size 33.2 T.", "By Löwdin's projections in the DFT code, Ir1's d orbitals hold 8.09 electrons, and dxy + dx²−y² − (dxz + dyz)/2 − dz² is −0.01, with z along the axis of Vzz; Ir2's d orbitals hold 8.12 electrons, and dxy + dx²−y² − (dxz + dyz)/2 − dz² is +0.02, with z along the axis of Vzz. These counts move charge from anions to cations, so they compare only between sites with like neighbours, and to about 0.03 electron. A positive imbalance makes Vzz more positive, but uneven p orbitals, which aren't counted, often outweigh it.", "The isomer shift is against Ir metal, from the density at the nucleus by a straight line that is fitted to the measured shifts of 7 sites. So few sites make the known error itself unsure, and five of them are complex ions, which we calculated in salts of our own choice."]}, "run_times": {"this_property": ["r²SCAN single point with electric field gradients (16 atoms, 864 k-points, spin-polarised): 2.5 min on 16 vCPUs (Intel Xeon).", "r²SCAN single point with electric field gradients on a coarser k-mesh as a check (16 atoms, 392 k-points, spin-polarised): 6.1 min on 4 vCPUs (Intel Xeon).", "r²SCAN single point (16 atoms, 384 k-points, spin-polarised): 1.9 min on 16 vCPUs (Intel Xeon).", "Together these used 96 vCPU-minutes."]}}